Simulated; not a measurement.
{"material": "amorphous SiO₂/largely crystalline HfO₂ with an oxide layer of 75% Y and 25% B", "family": "dipole layers between amorphous silica and largely crystalline hafnia", "design": {"dopant": "Y", "codopant": "B", "share": 25}, "added_cations_1e14_per_cm2": {"B": 1.81, "Y": 5.44}, "method": "Learned potentials made this structure. NEP89 quenched the two films, and PET-MAD relaxed them, and then, with every mass set to 25 u, melted the middle of the stack at 5000 K, held it at 3200 K for 4.5 ps, cooled it to 1400 K in 9 ps and then to 100 K, and relaxed it. r²SCAN at 500 eV (PAW, Γ point, dipole correction) then relaxed it for up to 12 steps, towards 0.12 eV/Å. Atoms tagged 0 stayed where the potentials put them, and those tagged 2 moved as one body. The undoped stacks' and crystalline oxides' values were calculated beforehand in the DFT code, with the same PAW files. A threshold shift is the vacuum step of a blank, which is the same stack with a layer of HfO₂, less this stack's.", "check_against_measurements": "This method missed its check: for six elements, differences between mean shifts were 0.32 V off, where 0.25 was allowed and predicting no change gives 0.44. That supports a large change's direction, and not its size. The other quantities are unchecked. No measured shift was compared for B. Measured with Y alone, in other stacks: −0.14 V for 0.1 nm of its oxide, and −0.22 V for 0.7 nm (Zheng et al., IEEE Transactions on Electron Devices, 2022).", "limits": "There is no silicon channel, gate metal or fixed charge, and the layer was put at the interface by hand. The potentials have no explicit long-range electrostatics. PET-MAD's energies favour large dipoles more than r²SCAN's do, so it probably exaggerates differences between layers. The slab's free faces can set its gap. The melt's height is fixed by an assumed volume for each oxide, which the added thickness mostly repeats.", "note": "This is one small glass. Its step scatters from glass to glass by 0.6 to 1.2 V, depending on the layer, so only the mean of many is a prediction. A state's shares are as the DFT code divides it among the atoms, and another division would give other shares.", "zero_of_the_shifts": "The blank only adds HfO₂ to HfO₂, which should shift nothing, yet its vacuum step lies 0.26 ± 0.05 V from that of the stack with no layer, for an unknown cause. So the zero of these shifts is unsure by about that much, and those from the blank were mostly more negative than the measured ones.", "threshold_shift_of_all_cells_V": {"mean": -0.289, "standard_error": 0.069, "cells": 127, "mean_from_the_stack_with_no_layer": -0.021}, "r2SCAN": {"vacuum_step_hafnia_less_silica_eV": -1.804, "slab_gap_eV": 4.096, "highest_filled_state_shares": {"O": 0.96, "Si": 0.03, "Hf": 0.01, "Y": 0.01, "B": 0.0}, "lowest_empty_state_shares": {"O": 0.41, "Si": 0.0, "Hf": 0.58, "Y": 0.01, "B": 0.0}, "threshold_shift_V": 0.376, "largest_force_left_eV_per_angstrom": 0.088, "dopants": {"B": {"effective_coordination_number": 2.99, "oxygen_bond_angstrom": 1.375, "share_of_its_oxygens_on_Si": 0.5, "share_of_its_oxygens_on_Hf": 0.5}, "Y": {"effective_coordination_number": 4.92, "oxygen_bond_angstrom": 2.242, "share_of_its_oxygens_on_Si": 0.42, "share_of_its_oxygens_on_Hf": 0.73}}, "Si_O_Si_bridges": 41, "oxygens_on_one_Si": 14, "O_O_bonds": 0}, "structure_from_the_learned_potentials": {"cell_angstrom": [10.5, 10.5, 29.0], "elements": "O Si Si Si O O O Si O O O Si Si O Si O Si Si Si O Si O O Si O O O Si Si O O O O O Si O O Si O O Si O O O O Si O O Si O O O O Si O Si O O O Si Si O O Si O O O O O O O O O O O O O O O Hf O O O Hf O O O Hf O O Hf O Hf O O O O Hf O O O Hf O O Hf O O Hf Hf Hf O O O Hf O Hf O O O O O Hf Hf Hf Hf O O O Hf Hf O O Hf O O O Hf Hf Hf O Hf O O O Y Y O O O B O Y B O O O Y O Y O O O Y O", "tags": "00111100000110111001000110100110001110100111110011010100111110001101111012212111111212121221211121122221122121122121221212122111122212221121222111111111111111111111", "positions_angstrom": [[3.377, 3.662, 5.813], [4.443, 4.417, 6.797], [6.909, 6.275, 8.968], [3.819, 1.842, 11.506], [9.707, 7.348, 11.881], [1.75, 6.503, 11.9], [4.053, 10.207, 8.262], [3.452, 9.07, 7.259], [10.32, 10.194, 5.627], [0.429, 7.787, 6.91], [9.6, 4.135, 7.124], [5.591, 8.331, 11.907], [4.982, 10.319, 9.624], [0.727, 4.237, 5.169], [8.161, 4.119, 15.061], [3.881, 0.572, 10.541], [0.759, 7.679, 11.351], [1.226, 7.245, 8.258], [0.24, 4.218, 8.243], [3.642, 5.166, 13.304], [5.361, 7.169, 6.741], [0.87, 9.965, 8.082], [9.397, 2.346, 5.136], [3.155, 2.669, 16.575], [0.672, 1.397, 9.964], [4.699, 8.564, 6.355], [8.063, 2.534, 10.492], [9.644, 3.925, 5.538], [10.428, 0.563, 8.757], [1.291, 9.043, 11.975], [8.988, 0.172, 9.431], [4.219, 6.012, 6.674], [7.773, 5.666, 7.769], [6.551, 6.678, 5.749], [0.674, 1.904, 11.52], [4.439, 1.262, 12.919], [9.943, 4.081, 9.591], [0.819, 9.331, 6.581], [4.998, 7.087, 15.864], [2.749, 7.837, 8.097], [1.814, 3.294, 6.016], [7.965, 7.03, 9.9], [0.112, 0.902, 12.638], [7.783, 0.294, 11.806], [6.762, 9.152, 18.309], [3.316, 6.099, 12.039], [6.019, 4.172, 6.404], [0.948, 5.666, 8.354], [7.803, 0.894, 10.325], [6.366, 0.685, 9.518], [9.992, 1.498, 7.503], [10.276, 3.22, 11.849], [1.41, 1.772, 5.606], [4.596, 4.386, 9.839], [2.364, 9.515, 6.131], [7.235, 5.285, 6.259], [3.615, 5.424, 10.57], [2.263, 2.114, 11.916], [0.705, 7.755, 9.721], [9.072, 3.748, 10.894], [8.278, 6.722, 11.454], [4.112, 3.984, 8.322], [5.928, 7.349, 8.269], [10.37, 1.303, 5.922], [6.062, 5.104, 9.725], [8.36, 5.066, 11.543], [1.483, 3.366, 7.614], [5.428, 8.951, 10.409], [4.308, 7.404, 12.182], [6.638, 4.432, 14.81], [4.607, 3.07, 10.821], [8.346, 4.826, 5.143], [1.579, 1.586, 20.172], [3.407, 5.312, 22.047], [10.406, 0.061, 22.044], [10.208, 1.217, 18.065], [6.905, 7.84, 21.856], [9.215, 5.188, 14.405], [5.151, 7.088, 20.162], [3.716, 2.862, 19.814], [3.145, 6.838, 17.947], [0.003, 6.481, 18.16], [6.994, 1.552, 17.958], [10.406, 3.838, 23.432], [2.3, 4.201, 19.702], [8.655, 2.544, 23.804], [8.526, 3.81, 19.622], [1.656, 1.175, 22.326], [4.611, 2.559, 15.856], [5.155, 7.797, 23.812], [3.407, 3.837, 23.429], [7.813, 10.353, 16.149], [5.158, 1.174, 22.326], [9.683, 8.949, 17.723], [1.62, 6.645, 20.134], [10.426, 10.04, 14.812], [3.405, 2.586, 21.843], [10.295, 2.533, 19.712], [5.189, 1.414, 20.264], [1.66, 4.985, 23.863], [3.406, 0.059, 22.04], [8.656, 6.43, 22.344], [1.655, 2.544, 23.797], [3.805, 9.362, 18.489], [8.853, 5.315, 18.346], [8.656, 10.241, 23.86], [10.407, 5.314, 22.051], [8.416, 10.396, 18.378], [10.405, 9.094, 23.439], [6.068, 0.964, 16.175], [1.506, 9.175, 19.959], [5.156, 2.543, 23.798], [10.399, 2.59, 21.845], [0.263, 8.475, 15.958], [5.157, 4.984, 23.862], [10.393, 8.015, 19.655], [10.397, 7.841, 21.857], [8.653, 7.798, 23.818], [8.667, 9.122, 19.997], [6.905, 2.588, 21.844], [2.385, 8.693, 14.944], [8.656, 1.177, 22.329], [6.809, 2.582, 19.709], [5.158, 6.426, 22.34], [6.908, 3.836, 23.432], [8.73, 6.547, 20.165], [1.656, 8.949, 17.255], [8.578, 4.19, 16.666], [3.577, 8.428, 16.532], [3.406, 9.093, 23.435], [6.908, 5.313, 22.048], [1.657, 10.24, 23.857], [1.78, 5.393, 18.299], [5.155, 10.239, 23.858], [1.653, 7.798, 23.81], [8.658, 4.986, 23.864], [7.037, 7.74, 19.695], [3.288, 7.913, 19.725], [6.906, 9.092, 23.438], [5.356, 3.871, 19.376], [1.656, 6.427, 22.34], [6.907, 0.059, 22.044], [3.404, 7.837, 21.855], [8.642, 1.306, 20.126], [6.934, 8.124, 16.323], [1.804, 10.256, 13.554], [0.212, 3.863, 18.149], [5.009, 9.86, 16.12], [7.338, 6.579, 17.976], [9.666, 6.354, 14.98], [3.342, 1.946, 18.038], [10.346, 2.582, 16.36], [5.488, 0.417, 13.284], [6.408, 0.933, 14.156], [1.889, 1.899, 15.9], [5.5, 9.579, 12.975], [8.692, 0.542, 13.745], [6.986, 7.464, 12.198], [1.968, 0.174, 18.474], [2.843, 4.282, 16.727], [8.753, 2.594, 14.746], [0.475, 6.557, 15.278], [4.616, 5.006, 15.16], [8.822, 7.402, 15.362]]}, "structure_after_r2SCAN": {"cell_angstrom": [10.5, 10.5, 29.0], "elements": "O Si Si Si O O O Si O O O Si Si O Si O Si Si Si O Si O O Si O O O Si Si O O O O O Si O O Si O O Si O O O O Si O O Si O O O O Si O Si O O O Si Si O O Si O O O O O O O O O O O O O O O Hf O O O Hf O O O Hf O O Hf O Hf O O O O Hf O O O Hf O O Hf O O Hf Hf Hf O O O Hf O Hf O O O O O Hf Hf Hf Hf O O O Hf Hf O O Hf O O O Hf Hf Hf O Hf O O O Y Y O O O B O Y B O O O Y O Y O O O Y O", "tags": "00111100000110111001000110100110001110100111110011010100111110001101111012212111111212121221211121122221122121122121221212122111122212221121222111111111111111111111", "positions_angstrom": [[3.377, 3.662, 5.813], [4.443, 4.417, 6.797], [6.896, 6.263, 8.961], [3.862, 1.804, 11.486], [9.663, 7.288, 11.892], [1.687, 6.393, 11.881], [4.053, 10.207, 8.262], [3.452, 9.07, 7.259], [10.32, 10.194, 5.627], [0.429, 7.787, 6.91], [9.6, 4.135, 7.124], [5.515, 8.226, 11.853], [4.98, 10.258, 9.62], [0.727, 4.237, 5.169], [8.186, 3.695, 14.876], [3.897, 0.497, 10.572], [0.723, 7.604, 11.356], [1.226, 7.245, 8.258], [0.24, 4.218, 8.243], [3.595, 4.979, 13.21], [5.361, 7.169, 6.741], [0.87, 9.965, 8.082], [9.397, 2.346, 5.136], [3.178, 2.109, 16.329], [0.678, 1.352, 9.987], [4.699, 8.564, 6.355], [8.085, 2.431, 10.547], [9.644, 3.925, 5.538], [10.428, 0.563, 8.757], [1.252, 8.936, 12.038], [8.989, 0.13, 9.391], [4.219, 6.012, 6.674], [7.773, 5.666, 7.769], [6.551, 6.678, 5.749], [0.708, 1.837, 11.551], [4.618, 1.316, 12.858], [9.943, 4.009, 9.584], [0.819, 9.331, 6.581], [5.041, 6.577, 15.666], [2.749, 7.837, 8.097], [1.814, 3.294, 6.016], [7.949, 7.004, 9.907], [0.162, 0.817, 12.663], [7.768, 0.091, 11.73], [6.825, 8.656, 18.108], [3.252, 5.982, 12.002], [6.019, 4.172, 6.404], [0.948, 5.666, 8.354], [7.803, 0.806, 10.301], [6.36, 0.624, 9.508], [9.992, 1.498, 7.503], [10.315, 3.162, 11.851], [1.41, 1.772, 5.606], [4.591, 4.362, 9.826], [2.364, 9.515, 6.131], [7.235, 5.285, 6.259], [3.547, 5.35, 10.523], [2.309, 2.042, 11.932], [0.69, 7.734, 9.73], [9.093, 3.667, 10.899], [8.243, 6.648, 11.447], [4.112, 3.984, 8.322], [5.928, 7.349, 8.269], [10.37, 1.303, 5.922], [6.043, 5.106, 9.735], [8.35, 4.994, 11.51], [1.483, 3.366, 7.614], [5.39, 8.854, 10.357], [4.255, 7.277, 12.145], [6.658, 3.971, 14.6], [4.621, 3.026, 10.768], [8.346, 4.826, 5.143], [1.63, 0.993, 19.939], [3.462, 4.749, 21.819], [10.461, -0.502, 21.816], [10.264, 0.764, 17.823], [6.961, 7.276, 21.629], [9.188, 4.822, 14.252], [5.218, 6.562, 19.944], [3.683, 2.202, 19.562], [3.313, 6.202, 17.775], [0.042, 5.945, 17.95], [7.053, 1.045, 17.792], [10.462, 3.275, 23.205], [2.305, 3.595, 19.484], [8.71, 1.981, 23.576], [8.558, 3.27, 19.412], [1.712, 0.612, 22.099], [4.683, 2.031, 15.742], [5.211, 7.234, 23.585], [3.462, 3.273, 23.202], [7.86, 9.849, 15.979], [5.213, 0.61, 22.099], [9.888, 8.581, 17.588], [1.688, 6.086, 19.906], [10.503, 9.822, 14.842], [3.46, 2.022, 21.616], [10.353, 2.023, 19.476], [5.234, 0.844, 20.036], [1.715, 4.421, 23.636], [3.462, -0.505, 21.813], [8.712, 5.867, 22.116], [1.711, 1.981, 23.57], [3.817, 8.833, 18.261], [8.905, 4.793, 18.152], [8.712, 9.678, 23.633], [10.462, 4.751, 21.824], [8.479, 9.9, 18.201], [10.461, 8.53, 23.212], [6.112, 0.434, 16.066], [1.562, 8.626, 19.817], [5.212, 1.98, 23.571], [10.454, 2.026, 21.618], [0.366, 8.062, 15.745], [5.212, 4.42, 23.635], [10.46, 7.475, 19.432], [10.453, 7.278, 21.63], [8.709, 7.235, 23.591], [8.725, 8.576, 19.786], [6.96, 2.024, 21.616], [2.379, 8.457, 14.878], [8.711, 0.614, 22.102], [6.816, 2.081, 19.503], [5.214, 5.862, 22.113], [6.963, 3.273, 23.204], [8.778, 6.001, 19.954], [1.709, 8.075, 17.19], [8.595, 3.707, 16.474], [3.636, 7.892, 16.357], [3.462, 8.529, 23.208], [6.964, 4.749, 21.821], [1.713, 9.676, 23.63], [1.836, 4.857, 18.11], [5.211, 9.676, 23.631], [1.709, 7.234, 23.583], [8.714, 4.422, 23.637], [7.097, 7.218, 19.464], [3.35, 7.352, 19.493], [6.962, 8.528, 23.211], [5.305, 3.261, 19.104], [1.712, 5.864, 22.113], [6.963, -0.504, 21.816], [3.459, 7.274, 21.628], [8.716, 0.768, 19.909], [6.962, 7.641, 16.097], [1.845, 10.165, 13.605], [0.238, 3.365, 17.926], [5.083, 9.309, 15.944], [7.425, 6.102, 17.742], [9.712, 5.98, 14.765], [3.21, 1.316, 17.768], [10.425, 2.101, 16.092], [5.52, 0.318, 13.19], [6.493, 0.638, 14.095], [1.98, 1.399, 15.471], [5.322, 9.501, 12.864], [8.735, 0.147, 13.638], [6.93, 7.384, 12.192], [1.845, -0.478, 18.241], [2.818, 3.706, 16.51], [8.82, 2.198, 14.543], [0.537, 6.16, 14.993], [4.639, 4.522, 14.974], [8.914, 7.068, 15.163]]}, "run_times": ["melt and quench of 2 cells with the learned potential PET-MAD, 64 runs (164 atoms): 1,966 to 5,581 s each on 4 vCPUs (AMD EPYC, Intel Xeon).", "r²SCAN relaxation, 127 runs (164 atoms): 121 to 955 s each on 16 vCPUs (AMD EPYC, Intel Xeon).", "HSE06 single point, 4 runs (164 atoms): 541 to 671 s each on 16 vCPUs (AMD EPYC)."]}